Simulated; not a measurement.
{"formula": "Pb2PaVO6", "space_group": "P2_1/c", "property": "band gap", "method": {"name": "HSE06, without phonons or spin–orbit coupling, but for the values that name the coupling", "program": "dft", "known_error": "In our tests on seven magnetic oxides of Ti or V, HSE06's gap was 0.9 to 2.2 eV wider than the measured one."}, "notes": ["HSE06 can hold up moments and open a false gap in a compound that is really a metal, as many with one d electron or a mixed valence are.", "That is with the moments along c, and is only an estimate, since a magnet's band edges may be other states in the two methods.", "Coordinates of k are in the reciprocal axes of the conventional cell.", "The remaining notes are on the crystal's structure and ground state.", "Few compounds of Pa have been made, so a missing competing phase is likelier than usual.", "r²SCAN can choose the wrong magnetic order, or give one to a crystal that really has none."], "caution": "The crystal's structure or ground state is in some doubt; see the notes after the results.", "structure": {"cell": {"a": 5.809, "b": 5.769, "c": 10.167, "beta": 123.1}, "sites": [["Pb", "4e", 0.2854, 0.0397, 0.7591], ["Pa", "2a", 0, 0, 0], ["V", "2d", 0.5, 0, 0.5], ["O", "4e", 0.204, 0.1994, 0.4838], ["O", "4e", 0.2978, 0.7127, 0.4892], ["O", "4e", 0.3117, 0.0208, 0.2563]], "relaxed_in": "r²SCAN", "starting_structure": "a calculated one from the Alexandria database"}, "values": {"band_gap_eV": 2.48, "gap_type": "indirect", "valence_top_at": "zone-boundary point k = (0.5, 0.5, 0)", "conduction_bottom_at": "zone-boundary point k = (0.5, 0.5, −0.5)", "least_direct_gap_eV": 2.57, "least_direct_gap_at": "zone-boundary point k = (0.5, 0.5, −0.5)", "band_gap_with_spin_orbit_eV": 2.46}, "ground_state": {"method": "r²SCAN", "program": "dft", "energy_above_hull_meV_per_atom": 111, "band_gap_eV": 0.76, "band_gap_with_spin_orbit_eV": 0.74, "magnetic_order": "antiferromagnetic", "kind_of_order_is_decided_in_this_method": false}, "notes_on_the_results": {"notes": ["The gap with spin–orbit coupling is HSE06's, less the 0.02 eV that the coupling takes from the gap in r²SCAN on this structure.", "The coupling changes the ground state's gap by at most a third, and on average narrows its direct gaps by under a third of the least one, so the bands are taken not to be inverted by it.", "The remaining notes are on the crystal's structure and ground state.", "Started from a learned potential's guess instead, DFT relaxes the crystal into another form, with space group C2/m and 14.18 Å³ per atom, which is 3 meV per atom lower."]}, "run_times": {"this_property": ["HSE06 single point with band energies (20 atoms, 24 k-points, bands at 5 k-points, spin-polarised): 7.9 min on 16 vCPUs (Intel Xeon)."]}}